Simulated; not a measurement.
{"formula": "RbAgCeBr6", "space_group": "P-31c", "property": "refractive index and optical absorption", "method": {"name": "r²SCAN+rVV10 by independent particles, moved to HSE06's gap, without excitons, local fields, phonons or spin–orbit coupling", "program": "dft", "known_error": "In our tests on 54 crystals with direct gaps over 1.2 eV, it missed the refractive index measured below the gap by 3% on average, while Abbe numbers were about a quarter too high, and absorption near the edge was often only half the measured."}, "notes": ["The onsets share the error of HSE06's gap. In our three tests on gaps that end in an empty f level, HSE06 without spin–orbit coupling lay 0 to 1.1 eV above the measured optical gap.", "Coordinates of k are in the reciprocal axes of the conventional cell.", "The remaining notes are on the crystal's structure and ground state.", "r²SCAN leaves the 4f electron of trivalent Ce at the Fermi level, which can make an insulator a metal. A partly filled 4f shell has several states in r²SCAN, and a calculation can end in one that is up to 0.1 eV per atom above the lowest.", "r²SCAN+rVV10 puts Cu's and Ag's filled d levels too high, so such a compound's gap is typically 1 to 2 eV too narrow, and can close."], "caution": "Some of these results are doubtful; see the notes after them.", "structure": {"cell": {"a": 7.162, "c": 15.08}, "sites": [["Rb", "2b", 0, 0, 0], ["Ag", "2c", "1/3", "2/3", 0.25], ["Ce", "2d", "2/3", "1/3", 0.25], ["Br", "12i", 0.0054, 0.366, 0.6406]], "relaxed_in": "r²SCAN+rVV10", "starting_structure": "a calculated one from the Alexandria database"}, "values": {"refractive_index_at_long_wavelengths": 1.93, "electronic_permittivity": 3.74, "refractive_index_at_589_nm": 2.27, "refractive_index_at_589_nm_by_polarisation": {"across c": 2.45, "along c": 2.01}, "birefringence_at_long_wavelengths": 0.116, "birefringence_at_589_nm": 0.434, "abbe_number": null, "onset_of_direct_absorption_at_1_per_μm_eV": 1.95, "onset_above_band_gap_eV": 0.09, "onset_of_direct_absorption_at_10_per_μm_eV": 2.02, "direct_absorption_at_589_nm_per_μm": 25, "efficiency_of_an_ideal_solar_cell_0.5_μm_thick_by_direct_absorption_percent": 16.3}, "ground_state": {"method": "r²SCAN+rVV10", "program": "dft", "energy_above_hull_meV_per_atom": 44, "magnetic_order": "none"}, "notes_on_the_results": {"notes": ["Every transition is moved up by 1.15 eV, which makes the least direct gap 1.86 eV, as in HSE06. That is also its band gap.", "The transition across r²SCAN+rVV10's least direct gap, at a point near k = (0.66, −0.32, 0.35), is forbidden or nearly so: its Kane energy 2|p|²/m is under 0.01 eV. No transition at that point up to 3.0 eV higher has a mean Kane energy of 1 eV.", "The polarisations' onsets lie close together: their spread, from where one reaches 1 per μm to where all do, is 0.07 eV.", "Up to 9 eV, the mean ε₂, smoothed by 0.1 eV, has 6 peaks, of which the lowest in energy and the most prominent are 3.8 at 2.1 eV, 2.4 at 5.1 eV, 2.6 at 6.8 eV and 5.8 at 8.8 eV.", "Light of 589 nm lies above the direct gap, so the index there is the real part of a complex one, which we haven't tested and which can change fast with the wavelength. The mean index doesn't rise from 656 nm to 486, where it is 2.38 and 1.67, so it has no Abbe number.", "Sunlight (AM1.5G) offers 18.0 mA/cm² above the band gap of 1.86 eV, of which a film 500 nm thick on a mirror, with no reflection at its front, absorbs 11.5. With only the radiative loss of a perfect absorber with that gap, a film's efficiency would be 16.3%. That is as uncertain as the absorption near the edge.", "The shift exceeds the gap that it corrects, so the strength of the absorption near the edge is uncertain. r²SCAN+rVV10 misplaces the f levels of Ce, so the transitions from or to them are unreliable.", "Spin–orbit coupling, which is left out, narrows the band gap by 0.10 eV, and may move the onsets by as much.", "The remaining notes are on the crystal's structure and ground state.", "Its Ce comes out tetravalent, with no moment, which is doubtful in a compound without N, O, F or Cl: in our tests Ce was trivalent in all 30 such compounds that had a gap and a measured structure, though most of their formulas ask for that. So the real crystal, if it exists, may have moments on Ce, and then a narrower gap or none, whatever the method's usual error."]}, "run_times": {"this_property": ["HSE06 single point with band energies (18 atoms, 32 k-points, bands at 1 k-point): 1.8 min on 32 vCPUs (Intel Xeon).", "r²SCAN+rVV10 single point with independent-particle optics (18 atoms, 75 k-points, 219 bands, k·p interpolation between the k-points): 54 s on 16 vCPUs (Intel Xeon).", "r²SCAN+rVV10 single point with independent-particle optics (18 atoms, 75 k-points, 1 k-point for the optics, 55 empty bands): 40 s on 16 vCPUs (Intel Xeon).", "Together these used 82 vCPU-minutes."]}}